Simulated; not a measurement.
{"formula": "BaLaAgSe2S", "space_group": "Cmcm", "property": "band gap under pressure", "method": {"name": "r²SCAN+rVV10, from cells of slightly less and more volume with the shape and atoms relaxed, at 0 K", "program": "dft", "known_error": "In our tests of r²SCAN on nine mostly stiff crystals without moments, the gap's dE/d ln V was on average 1.0 eV from the measured one and its dE/dP 7 meV per GPa, though a soft crystal's error per GPa can be many times that."}, "notes": ["The remaining notes are on the crystal's structure and ground state.", "r²SCAN+rVV10 puts Cu's and Ag's filled d levels too high, so such a compound's gap is typically 0.6 to 1.1 eV too narrow, and can close."], "caution": "Some of these results are doubtful; see the notes after them.", "values": {"gap_slope_with_pressure_meV_per_GPa": -40.1, "gap_slope_with_log_volume_eV": 1.99, "least_direct_gap_slope_with_log_volume_eV": 0.78, "hydrostatic_bulk_modulus_GPa": 49.6}, "structure": {"cell": {"a": 4.343, "b": 14.02, "c": 10.804}, "sites": [["Ag", "4c", 0, 0.4732, 0.25], ["Ba", "4c", 0, 0.7399, 0.25], ["La", "4a", 0, 0, 0], ["Se", "8f", 0, 0.3567, 0.0588], ["S", "4c", 0, 0.0755, 0.25]], "relaxed_in": "r²SCAN+rVV10", "starting_structure": "a calculated one from the Open Quantum Materials Database"}, "ground_state": {"method": "r²SCAN+rVV10", "program": "dft", "energy_above_hull_meV_per_atom": 0, "band_gap_eV": 1.87, "magnetic_order": "none"}, "notes_on_the_results": {"notes": ["With 2% less and more volume (steps of 0.02 in ln V), and the shape and atoms relaxed, the pressure changes by +1.03 and −0.95 GPa, which is a bulk modulus of 49.6 GPa. Each 1% of volume changes a by 0.27%, b by 0.43% and c by 0.30%.", "The r²SCAN+rVV10 gap changes by −41 meV when squeezed and by +38 meV when stretched, so dE/d ln V is 1.99 eV and dE/dP is −40.1 meV per GPa.", "The least direct gap changes by −17 meV when squeezed and by +14 meV when stretched, so its dE/d ln V is 0.78 eV and its dE/dP is −15.7 meV per GPa.", "A slope of under 1 eV in the volume is within the method's error, so even its sign is unsure."]}, "run_times": {"this_property": ["r²SCAN+rVV10 relaxation in a fixed cell, 6 runs (12 atoms, 144 k-points): from 11 s (1 step) to 27 s (4 steps) on 16 vCPUs (AMD EPYC), summing to 2.0 min.", "r²SCAN+rVV10 single point with band energies, 3 runs (12 atoms, 48 k-points, bands at 55 k-points): 9 to 11 s each on 16 vCPUs (AMD EPYC), summing to 31 s.", "Together these used 40 vCPU-minutes."]}}